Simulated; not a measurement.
{"formula": "YSc2MgCu4", "space_group": "R-3m", "property": "Bader charges", "method": {"name": "r²SCAN, with Bader's analysis of the density", "program": "our DFT code", "known_error": "In our tests on over 100 crystals, our DFT code's and VASP's mean charges of an element differed by 0.01 e in the median, and by about 0.3 e at most, in perchlorates, where our DFT code's match a calculation with all the electrons."}, "notes": ["A Bader charge is not an oxidation state: in a salt it's usually smaller, and in an alloy it also counts how the atoms share the space.", "Our own script averages the atoms' charges, and gives any maximum of the density on a bond between two like atoms of a non-metal or metalloid to those atoms.", "Electrons between the atoms, as in an electride, count as an atom's unless the density has a maximum there."], "values": {"mean_charges_e": {"Y": 1.56, "Sc": 1.47, "Mg": 1.54, "Cu": -1.51}, "mean_basin_volumes_Å3": {"Y": 15.9, "Sc": 12.0, "Mg": 6.0, "Cu": 23.8}}, "structure": {"cell": {"a": 4.552, "c": 23.574}, "sites": [["Y", "3a", 0, 0, 0], ["Sc", "6c", 0, 0, 0.2428], ["Mg", "3b", 0, 0, 0.5], ["Cu", "6c", 0, 0, 0.1233], ["Cu", "6c", 0, 0, 0.3889]], "relaxed_in": "r²SCAN", "starting_structure": "a calculated one from the Alexandria database"}, "ground_state": {"method": "r²SCAN", "program": "our DFT code", "energy_above_hull_meV_per_atom": 52, "magnetic_order": "none"}, "run_times": {"this_property": ["Our DFT code, r²SCAN single point with Bader charges (8 atoms, 784 k-points): 25 s on 4 vCPUs (AMD EPYC)."]}}